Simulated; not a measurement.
{"formula": "Mg3MnO4", "space_group": "I4/mmm", "property": "electronic permittivity and Born charges", "method": {"name": "HSE06 perturbation theory, with the ions held, on the structure from r²SCAN+U (U = 1.7 eV on Mn), in its magnetic order and averaged over that order's domains", "program": "dft", "known_error": "In our tests of HSE06 on 15 magnetic insulators, beside four in which it gave no value or didn't finish, the electronic permittivity was typically 6% from the measured one, and no crystal's mean error was much over 10%, except in two compounds of Eu, whose values were 20 and 51% too high."}, "notes": ["The indices and the reflectance, at normal incidence, hold well below the gap and above the vibrations, and the polarisability is by Clausius and Mossotti's relation. A single permittivity is a mean over directions, and the single index and the reflectance follow from the mean electronic permittivity. The principal indices are listed lowest first, and the birefringence is their spread.", "Tensors have x along a and y in the plane of a and b, and a Born tensor is that of the atom at its site's listed position, with a row for each direction of the field. An element's sites are numbered in the structure's order.", "The structure's stability wasn't tested in HSE06.", "The remaining notes are on the crystal's structure and ground state.", "In our tests on oxides of divalent Mn or Ni, the gap in r²SCAN with a U was mostly too narrow, by up to 1.8 eV.", "r²SCAN+U can choose the wrong magnetic order, or give one to a crystal that really has none."], "caution": "Some of these results are doubtful; see the notes after them.", "structure": {"cell": {"a": 4.278, "c": 8.567}, "sites": [["Mg", "2a", 0, 0, 0], ["Mg", "4d", 0, 0.5, 0.25], ["Mn", "2b", 0, 0, 0.5], ["O", "4c", 0, 0.5, 0], ["O", "4e", 0, 0, 0.2408]], "relaxed_in": "r²SCAN+U (U = 1.7 eV on Mn)", "starting_structure": "a calculated one from the Materials Project"}, "values": {"electronic_permittivity": 3.4, "refractive_index": 1.84, "principal_refractive_indices": [1.826, 1.853, 1.853], "birefringence": 0.027, "reflectance_below_the_gap": 0.088, "electronic_polarisability_Å3_per_formula_unit": 8.32, "electronic_permittivity_tensor": [[3.43, 0, 0], [0, 3.43, 0], [0, 0, 3.33]], "born_charges_e": [{"site": "Mg1", "mean": 2.04, "tensor": [[2.04, 0, 0], [0, 2.04, 0], [0, 0, 2.03]]}, {"site": "Mg2", "mean": 2.05, "tensor": [[2.03, 0, 0], [0, 2.03, 0], [0, 0, 2.07]]}, {"site": "Mn", "mean": 2.3, "tensor": [[2.34, 0, 0], [0, 2.34, 0], [0, 0, 2.21]]}, {"site": "O1", "mean": -2.14, "tensor": [[-2.56, 0, 0], [0, -1.94, 0], [0, 0, -1.93]]}, {"site": "O2", "mean": -2.07, "tensor": [[-1.98, 0, 0], [0, -1.98, 0], [0, 0, -2.26]]}]}, "ground_state": {"method": "r²SCAN+U", "program": "dft", "energy_above_hull_meV_per_atom": 24, "magnetic_order": "antiferromagnetic"}, "notes_on_the_results": {"notes": ["Those differ slightly, which adds to the error of any difference between the runs, and can by itself fail a check.", "The field's k-mesh was a little too coarse. So HSE06's response is corrected by half of the change that PBEsol+U shows from that mesh to a converged one, since HSE06's electronic permittivity changed by about that share in our tests. Uncorrected, the mean electronic permittivity is 3.37."]}, "run_times": {"this_property": ["HSE06 single point (16 atoms, 16 k-points, spin-polarised): 19 s on 16 vCPUs (AMD EPYC).", "HSE06 DFPT permittivity and Born charges with their ground state (16 atoms, 16 k-points, spin-polarised): 6.5 min on 16 vCPUs (AMD EPYC).", "PBEsol+U single point, 2 runs (16 atoms, spin-polarised): 8 s (60 k-points) and 14 s (216 k-points) on 4 vCPUs.", "PBEsol+U single point with band energies (16 atoms, 216 k-points, bands at 77 k-points, spin-polarised): 10 s on 16 vCPUs (AMD EPYC).", "PBEsol+U single point with band energies (16 atoms, 216 k-points, bands at 14 k-points, spin-polarised): 15 s on 4 vCPUs (AMD EPYC).", "PBEsol+U DFPT permittivity and Born charges with their ground state (16 atoms, 16 k-points, spin-polarised): 57 s on 4 vCPUs (AMD EPYC).", "PBEsol+U DFPT permittivity and Born charges with their ground state (16 atoms, 5×5×5 k-mesh, further k-points of its own for the field's response, spin-polarised): 23 s on 16 vCPUs (AMD EPYC).", "Together these used 2.1 vCPU-hours."]}}